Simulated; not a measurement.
{"formula": "Sn2TeSe", "space_group": "R3m", "property": "surface energy and work function", "of": {"face": "(1 0 -1 1)", "terminations": ["half a plane of Se, with Te at 0.62 Å beneath it as cut", "half a plane of Se, with Sn at 1.53 Å beneath it as cut"]}, "method": {"name": "r²SCAN+rVV10 on a slab", "program": "dft", "known_error": "In our r²SCAN tests, work functions were 0.2 eV too low on average and up to 0.7 (37 faces of 16 crystals), and five elements' mean surface energies within 21% of measurement; compounds' are untested."}, "notes": ["The surface stress is rough: in our test on one face of a metal, it went from 0.8 to 1.9 N/m with the mesh and the thickness.", "Layers, chains or molecules can stay where the learned potential left them, with forces under the limit, so the outer atoms' moves are unsure.", "The cut leaves half of one plane on each side, and a face that ends in a whole plane can have very different values.", "The cut breaks 8.6 Sn–Se (2.84 to 3.31 Å) and 2.9 Sn–Te (2.96 Å) bonds per nm², besides 2.9 Sn–Te (3.65 Å) contacts, for the two new faces together.", "The slab's two sides differ, so its energy and stress are their means, and any pair of numbers is in the order of the terminations.", "The slab is bare and stoichiometric. A learned potential (PET-OMat) chose its cut and starting positions, from which r²SCAN+rVV10 relaxed it, with its middle held. A reconstruction may have been missed, and no other thickness was tried.", "The values leave out spin–orbit coupling."], "caution": "Some of these results are doubtful; see the notes after them.", "values": {"mean_surface_energy_J_per_m2": 0.43, "work_function_eV": [5.02, 3.94], "mean_tensile_surface_stress_averaged_over_directions_N_per_m": 0.9, "outer_atoms_move_out_from_slab_middle_A": [{"Se": -0.15}, {"Se": -0.36}]}, "structure": {"cell": {"a": 4.202, "c": 24.507}, "sites": [["Sn", "3a", 0, 0, 0], ["Sn", "3a", 0, 0, 0.1809], ["Te", "3a", 0, 0, 0.4027], ["Se", "3a", 0, 0, 0.5747]], "relaxed_in": "r²SCAN+rVV10", "starting_structure": "a calculated one from the Alexandria database", "slab": {"atoms": 32, "thickness_A": 14.4, "surface_cell": {"a": 4.2, "b": 16.52, "gamma": 90.0}}}, "ground_state": {"method": "r²SCAN+rVV10", "program": "dft", "energy_above_hull_meV_per_atom": 86, "magnetic_order": "none"}, "notes_on_the_results": {"notes": ["Relaxing moves Sn atoms by up to 1.3 Å, so the values are of a face that has rearranged, and may no longer end as it was cut.", "The slab has a gap of 0.13 eV, at whose middle the Fermi level is taken.", "Another cut of this face gives 0.46 J/m², as the mean of its two sides.", "The remaining notes are on the crystal's structure and ground state.", "Another structure of this formula, one from Alexandria in space group R-3m, lies 54 meV per atom below the crystal.", "The ground state's bands, in r²SCAN+rVV10, touch or overlap only slightly, and that functional can close a real gap."]}, "run_times": {"this_property": ["The learned potential PET-OMat, first guess at the structure, which DFT may not use (4 atoms): 11 s on 4 vCPUs (AMD EPYC).", "The learned potential PET-OMat, screening and relaxations of candidate slabs, 3 runs (at most 112 atoms): from 23 s (1 face) to 2.8 min (13 faces) on 16 vCPUs (AMD EPYC), summing to 4.0 min.", "r²SCAN+rVV10 relaxation in a fixed cell, 6 runs (cell with vacuum): from 9 s (8 atoms, 81 k-points, 5 steps) to 6.3 min (40 atoms, 18 k-points, 11 steps) on 16 vCPUs, summing to 12 min.", "r²SCAN+rVV10 single point, 6 runs: from 33 s (8 atoms, 988 k-points) to 66 s (40 atoms, 39 k-points, cell with vacuum) on 16 vCPUs (AMD EPYC), summing to 4.3 min.", "r²SCAN+rVV10 single point, 5 runs: from 12 s (8 atoms, 169 k-points, cell with vacuum) to 2.8 min (4 atoms, 1,794 k-points) on 4 vCPUs, summing to 5.2 min.", "r²SCAN+rVV10 single point with band energies, 3 runs (cell with vacuum): from 2.5 min (20 atoms, 78 k-points, bands at 24 k-points) to 3.6 min (40 atoms, 39 k-points, bands at 15 k-points) on 16 vCPUs (Intel Xeon), summing to 9.2 min.", "Together these used 8.3 vCPU-hours.", "These runs were for 6 cuts of its faces together."]}}